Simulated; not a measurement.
{"material": "amorphous Si₉₀B₁₀ oxynitride with 90% N", "nominal_atomic_percent": {"B": 4.26, "N": 51.62, "O": 5.74, "Si": 38.38}, "how_its_cells_were_made": "The learned potential PET-MAD-S 1.6 cooled 6 melts of about 101 atoms (starting temperature 3900 to 4300 K) at 110 to 120 K/ps, with its pressure corrected to DFT's, to 45% of their starting temperature, and then to 300 K in a few ps. VASP, in r²SCAN+rVV10 without spin, then relaxed each glass's atoms and volume at 0 K. Springs kept the hot anions from pairing. So fast a quench leaves more disorder than a real glass has, and the composition may really crystallise or unmix.", "cell": "Number 6 of 6. One cell's values scatter about the glass's.", "atoms_in_the_cell": {"B": 5, "N": 53, "O": 6, "Si": 39}, "structure": {"method": "A learned potential's quench, last relaxed in r²SCAN+rVV10 by our DFT code.", "cubic_cell_side_angstrom": 10.492, "positions_angstrom": {"B": [[0.77, 6.64, 1.95], [8.49, 2.66, 6.27], [9.07, 3.1, 0.18], [0.4, 2.15, 2.51], [4.91, 7.18, 4.73]], "N": [[2.82, 4.92, 3.97], [0.87, 3.5, 2.9], [10.33, 3.88, 0.35], [0.2, 5.47, 4.88], [9.89, 7.0, 1.5], [5.91, 9.77, 10.0], [7.77, 5.56, 5.38], [4.2, 6.16, 1.37], [7.83, 9.92, 3.67], [9.34, 5.59, 8.68], [8.39, 9.18, 1.04], [7.81, 7.95, 9.1], [9.02, 2.81, 9.24], [7.5, 5.7, 0.48], [5.66, 8.83, 1.82], [1.35, 2.83, 5.7], [4.08, 2.1, 3.24], [1.69, 5.75, 1.37], [9.71, 8.7, 7.24], [4.09, 1.06, 0.56], [8.68, 4.68, 2.95], [7.28, 7.11, 2.79], [9.31, 7.9, 4.51], [1.11, 4.15, 8.24], [1.55, 1.42, 1.87], [6.69, 9.57, 7.02], [4.1, 8.92, 6.55], [2.81, 0.52, 5.69], [4.31, 7.15, 3.5], [4.16, 6.56, 5.79], [1.49, 8.35, 5.53], [4.44, 0.45, 8.24], [1.42, 7.21, 3.11], [2.98, 4.65, 6.72], [9.25, 3.12, 5.14], [5.37, 0.1, 4.62], [1.8, 9.7, 7.98], [6.99, 2.35, 3.68], [5.32, 4.06, 10.1], [3.62, 2.84, 8.28], [7.86, 0.07, 8.83], [0.09, 0.23, 4.97], [6.2, 7.83, 5.06], [2.62, 10.07, 3.38], [3.49, 5.45, 9.19], [9.58, 1.76, 2.63], [1.86, 7.06, 7.55], [5.28, 4.13, 4.96], [7.86, 3.01, 0.97], [0.0, 9.52, 2.71], [9.27, 1.61, 6.9], [2.86, 3.57, 0.9], [1.04, 9.41, 0.49]], "O": [[2.07, 1.2, 9.51], [7.28, 3.12, 6.64], [5.75, 4.89, 7.48], [10.21, 0.37, 9.26], [5.77, 4.11, 2.16], [6.29, 0.65, 1.96]], "Si": [[8.21, 9.02, 7.74], [3.86, 4.89, 0.28], [8.46, 6.03, 1.9], [6.6, 4.14, 0.7], [8.23, 6.36, 9.54], [2.92, 6.21, 2.74], [1.43, 10.23, 2.07], [5.48, 3.2, 3.5], [3.26, 10.26, 7.18], [6.66, 0.69, 3.57], [7.56, 9.32, 10.1], [2.18, 3.25, 7.21], [5.3, 7.19, 2.14], [7.31, 8.88, 2.36], [1.67, 10.02, 4.84], [5.29, 10.35, 0.96], [3.65, 1.52, 9.39], [7.68, 7.12, 4.59], [10.06, 8.73, 1.27], [1.23, 4.14, 1.32], [10.4, 1.85, 5.59], [3.82, 4.98, 5.32], [3.78, 0.66, 4.21], [5.62, 9.26, 5.75], [10.14, 4.18, 9.1], [0.43, 7.16, 4.51], [9.49, 9.66, 4.05], [8.36, 2.9, 2.64], [6.55, 4.49, 6.1], [3.16, 2.09, 1.7], [9.14, 4.74, 4.62], [0.81, 8.44, 7.25], [4.61, 4.29, 8.51], [1.2, 10.33, 9.48], [1.34, 4.15, 4.39], [2.21, 5.5, 8.07], [3.03, 7.61, 6.38], [6.03, 10.38, 8.41], [9.1, 1.29, 8.56]]}}, "density": {"method": "The volume that VASP's r²SCAN+rVV10 gave after the learned potential's quench.", "known_error": "It was 4% from the measured density (root mean square) in 45 oxide glasses and dense films.", "g_per_cm3": 2.86}, "thermal_conductivity": {"method": "Calculated by the harmonic theory of Allen and Feldman, in r²SCAN+rVV10 without spin, by our plane-wave PAW DFT code. That relaxed the cell's atoms again at its volume, to 0.003 eV/Å, and found its force constants by perturbation theory, at 500 eV and Γ. They were interpolated to 4×4×4 wavevectors, with the long-ranged forces of the Born charges. A mode's diffusivity sums its couplings to the others by the heat flux, and we gave that sum's delta function a Gaussian's standard deviation of 1.9 meV, which is four spacings of the lower half of the modes. The modes have Bose–Einstein statistics, and the structure is frozen at every temperature. Anharmonicity, the long free paths of sound waves, any electrons' heat and a film's interfaces are left out.", "known_error": "It usually reads low, and it failed its check on films. For about 55 bulk oxide glasses at room temperature, it gave a median 0.8 of the measured value, and 0.65 to 1.1 for eight in ten. About a quarter of those were measured as diffusivities, which we multiplied by our own heat capacities. For 19 oxide and nitride films the median was 0.8 too, but that range was 0.5 to 1.6, and it predicted the changes between one laboratory's films no better than assuming none. In–Zn and In–Ga–Zn oxides read 0.45 to 0.75, and no oxide of Hf or Zr could be checked. Other temperatures are nearly unchecked, and the cold values can be much lower still, as Si₃N₄'s was at 100 K.", "cautions": ["Some of these results are doubtful; see the notes after them."], "at_300_k_w_per_m_k": 1.31, "along_x_y_and_z_at_300_k_w_per_m_k": [1.56, 1.17, 1.19], "by_temperature_w_per_m_k": {"100 K": 0.477, "150 K": 0.77, "200 K": 1.0, "250 K": 1.17, "300 K": 1.31, "400 K": 1.48, "500 K": 1.59, "600 K": 1.66}, "notes_on_the_results": {"cautions": ["In this cell, halving or doubling the Gaussian changes the value at 100 K by 17%."]}}, "dielectric_response": {"method": "Perturbation theory in r²SCAN+rVV10 by our DFT code, on a shifted 2×2×2 mesh, with the ions' part from the harmonic modes at Γ. One soft mode can dominate that part in a cell.", "known_error": "These weren't themselves checked against measurements. In 356 oxide cells both constants were a median 2% above those of a method in VASP, whose static constant erred by about 25% against measured oxides. That one was 1.6 to 1.8 times too high for five of nine films with much La or Zr, and only 0.4 to 0.6 of the four highest measured constants, those of Nb₂O₅, SrTa₂O₆, LaLuO₃ and a bismuth borate.", "electronic_dielectric_constant": 3.91, "static_dielectric_constant": 7.78, "mean_born_charges_e": {"B": 1.93, "N": -2.37, "O": -2.01, "Si": 3.29}}, "run_times": ["r²SCAN+rVV10 relaxation, perturbation theory with a field and Allen–Feldman sums in our DFT code (103 atoms): 345 s on 16 vCPUs (AMD EPYC)."]}